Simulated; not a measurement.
{"fragment": "OH", "formula": "HO", "covered_by": "N(CH3)2*, 4 in the cell, or 3.6 a nm²", "face": "Mo(321)", "about": "Part of a network of reactions for the thermal atomic layer deposition of Mo on itself. The slab was cut from the crystal at rev-vdW-DF2's lattice (a = 3.149 Å), and is 8.2 Å thick, with its lowest 45% of atoms held. It has narrow (110) terraces, between close-packed steps. In rev-vdW-DF2's tests of this slab with Cl, CO and an adatom, a finer k-mesh than the energies' moved an energy of adsorption by up to 0.02 eV (0.9%), a wider cell (where the site was the same) by 0.010 eV (0.5%), and more held layers by 0.007 eV (0.4%), where the percentages are of those energies' mean size.", "method": "Plane-wave PAW DFT in our DFT code. rev-vdW-DF2 made the structures and vibrations, from starts that learned potentials proposed, and r²SCAN+rVV10, optB88-vdW and RPBE are single points on those structures. optB88-vdW is close kin to rev-vdW-DF2, so their agreement shows little. RPBE has no dispersion, so it binds large fragments too weakly, to the slab and to each other. A star marks what is adsorbed. Energies are electronic, with no zero-point energy unless they say so. PET-MAD ran with D3 dispersion. The slab is Mo66, with its lowest 30 atoms held, in a cell of 1.11 nm² by 25 Å, with a dipole correction. Its k-mesh is 2×2 shifted for structures and 3×3 for energies, which are extrapolated from a Gaussian smearing of 0.2 eV. Each energy had a search for lower electronic states. rev-vdW-DF2's also tested for a magnet, and the other methods have spin only where it found one. In a bond or a structure the slab's atoms are marked (s) and the layer's (l), and z is from the slab's highest atom under the layer alone. Atoms count as bonded within 1.22 times the sum of their covalent radii plus 0.1 Å, and hollows of different stacking aren't told apart. Wavenumbers are with the slab held still, so by the reduced mass the stretch of a bond to one of its atoms is too low, by up to about half where that atom is much the lighter. The layer is held still too, so the stretch of a heavy atom's bond to one of its light atoms can be several times too low. The layer's copies are spectators, and whatever the equation names is added to them. Every structure has that same count, which stay whole on the slab but are arranged anew, and its energy is taken against the layer alone, as its own search arranged it, which needn't be the lowest way. What is added can squeeze the spectators into the rest of a small cell, which can cost more than on a wide face at this coverage. Only a metal atom that is added, bare or in a complex, may bond to spectators, and not if one of its ligands is their like. Any other bond to one counts as another species, and so as another step. Whether such a layer would form, or last at a process's temperature, isn't tested here.", "the_layer_alone_in_rev-vdW-DF2": {"copies_by_their_bonds": {"N to 2 Mo": 4}}, "known_errors": ["Against 9 binding energies of H, O and small molecules on Ru, Rh and Ir, derived from measurements, the mean absolute error was 0.33 eV (29% of the mean size) in rev-vdW-DF2, 0.49 (43%) in r²SCAN+rVV10, 0.33 (29%) in optB88-vdW and 0.29 (25%) in RPBE. In rev-vdW-DF2, all of them were too strong. RPBE's error is mostly that of NH₃ and two alkanes, which it binds too weakly or not at all. In rev-vdW-DF2, 7 differences between them of over 0.2 eV (0.61 on average) were 25% off, and 100% had the right sign. So rev-vdW-DF2 missed our pass mark (0.2 eV and 25%, with differences under 50% off and 85% right in sign). Trends between faces are barely tested. No measured case had a halogen, a precursor or a large ligand, or was on Mo or a compound.", "That check is of clean faces. Among spectators only two values were checked, water's binding among O on Ru and CO's barrier to burning among O on Rh (with 0.44 of a layer, against the measured 0.5), and the mean absolute error was 0.18 eV (20% of the mean size) in rev-vdW-DF2, 0.33 (37%) in r²SCAN+rVV10, 0.18 (21%) in optB88-vdW and 0.27 (30%) in RPBE. These are too few for a pass.", "A lower arrangement may exist. A fragment that is no step's reactant has seldom had such a start.", "Of 161 random states and tops on covered faces, a search twice as long from another seed found one lower by over 0.1 eV for 29 (18%), by 1.12 eV at most, and only a higher one for 25. It found one for 1 of the 2 that had none.", "In 14 random cases with no spin in the narrower cells, VASP's r²SCAN+rVV10 gave the saddles' heights over their two ends within 0.008 eV of this program's on average (1.0% of their mean size), and 0.04 eV at worst."], "search": "The learned potential PET-MAD relaxed 68 starts, and then 32 changes to the lowest. Some were set aside, as a spectator broke up (11 starts). Another learned potential relaxed the lowest again. DFT relaxed 3 of the proposed structures.", "reaction": "H2O(g) → OH* + 0.5 H2(g)", "its_energy_eV": {"covered": {"rev-vdW-DF2": -1.51, "r²SCAN+rVV10": -1.75, "optB88-vdW": -1.55, "RPBE": -0.88, "range": "0.87 eV, 61% of their mean size (0.24 eV without RPBE)", "signs": "agree"}, "clean": {"rev-vdW-DF2": -1.81, "r²SCAN+rVV10": -1.99, "optB88-vdW": -1.86, "RPBE": -1.45}}, "rise_from_the_clean_face_eV": {"rev-vdW-DF2": 0.3, "r²SCAN+rVV10": 0.24, "optB88-vdW": 0.31, "RPBE": 0.57, "range": "0.33 eV, 93% of their mean size (0.07 eV without RPBE)", "signs": "agree"}, "in_rev-vdW-DF2": {"bonded": "O to 2 Mo", "bonded_on_the_clean_face": "O to 2 Mo", "bonds_to_the_slab_Å": {"O1–Mo(s)": [2.1, 2.11]}, "own_bonds_Å": {"O1–H2": 0.98}, "bader_charge_e": -0.6, "bader_charges_e": {"O1": -1.14, "H2": 0.54}, "work_function_eV": {"the_layer_alone": 3.26, "with_it": 3.28}, "wavenumbers_cm-1": "123 415 452 571 705 3556", "to_the_nearest_spectators_Å": ["O1–N(l) 2.76", "O1–N(l) 2.76", "H2–H(l) 4.02"], "structure_Å": "O1 0.00 0.00 1.40; H2 0.64 0.74 1.50; Mo(s) -1.38 0.57 -0.09; Mo(s) 0.70 -1.29 -0.10; N(l) -2.32 1.49 1.60; N(l) 1.71 -2.16 1.60; H(l) 4.32 2.19 2.19"}, "run_times": ["a search for a fragment's layers with the learned potential PET-MAD (156 atoms): 4,475 s on 16 vCPUs (AMD EPYC).", "anneals by molecular dynamics, and relaxations with a learned potential, and not DFT (102 atoms): 119 s on one shared H100.", "relaxations with a learned potential, and not DFT, 2 runs (102 to 104 atoms): 2 s each on one shared H100.", "rev-vdW-DF2 relaxation of a slab in our DFT code, 7 runs (102 to 104 atoms): 130 to 1,097 s each on 16 vCPUs (AMD EPYC, Intel Xeon).", "rev-vdW-DF2 single point on a slab in our DFT code, with a search for lower electronic states, 3 runs (102 to 104 atoms): 28 to 753 s each on 16 vCPUs (AMD EPYC, Intel Xeon).", "a search for a fragment's poses with the learned potential PET-MAD (68 atoms): 116 s on 16 vCPUs (AMD EPYC).", "a search for a fragment's poses among spectators with the learned potential PET-MAD (104 atoms): 960 s on 16 vCPUs (Intel Xeon).", "r²SCAN+rVV10 single point on a slab in our DFT code, with a search for lower electronic states, 2 runs (102 to 104 atoms): 154 to 228 s each on 16 vCPUs (AMD EPYC).", "optB88-vdW single point on a slab in our DFT code, with a search for lower electronic states, 2 runs (102 to 104 atoms): 95 to 111 s each on 16 vCPUs (AMD EPYC, Intel Xeon).", "RPBE single point on a slab in our DFT code, with a search for lower electronic states, 2 runs (102 to 104 atoms): 58 to 81 s each on 16 vCPUs (AMD EPYC, Intel Xeon).", "rev-vdW-DF2 force constants of an adsorbate by finite differences in our DFT code (104 atoms): 437 s on 16 vCPUs (Intel Xeon)."]}